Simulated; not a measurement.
{"formula": "Zn2P2O7", "space_group": "C2/m", "property": "point defect", "of": {"defect": "Al on Zn's site"}, "method": {"name": "HSE06 supercell at one k-point, with the atoms held where r²SCAN left them after a search in PBEsol, and corrected for its size", "program": "VASP 6.6.1, with our DFT code for the band gap and the permittivities, and pydefect 0.10.1 for the correction", "known_error": "Twenty donors' levels were 0.13 eV from measured ones on average, but the eight deeper than 0.1 eV were 0.3 off and the worst 1.2."}, "notes": ["Charges from +1 to −1 were calculated, in a supercell of 88 atoms whose images lie 9.7 Å apart. There, at one k-point, VASP relaxed eight defect structures with PBEsol, and then, with r²SCAN, the best at each charge that the defect held. A relaxation stops, often at its first step in the second functional, once it is predicted to gain under 4 meV more in the first or 8 meV in the second, and that gain is counted. One that runs out of steps may have up to 50 meV left. The size correction (after Kumagai and Oba) uses a static permittivity of 8 to 27 by axis.", "Only the nearest neighbours are listed, so longer bonds may be left out.", "The remaining notes are on the crystal's structure and ground state.", "A real form can lie above another if it is made at high pressure or temperature. DFT can also misrank two forms, as r²SCAN puts rutile above anatase, and hcp Co above bcc.", "The gap in r²SCAN is typically 20 to 30% too narrow, by our tests."], "caution": "Some of these results are doubtful; see the notes after them.", "structure": {"cell": {"a": 6.563, "b": 8.263, "c": 4.513, "beta": 104.86}, "sites": [["Zn", "4g", 0, 0.3094, 0], ["P", "4i", 0.2157, 0, 0.4071], ["O", "2c", 0, 0, 0.5], ["O", "4i", 0.382, 0, 0.7136], ["O", "8j", 0.2224, 0.153, 0.222]], "relaxed_in": "r²SCAN", "starting_structure": "a calculated one from the Materials Project"}, "values": {"host_band_gap_eV": 5.93, "stable_charges": [1, 0], "further_charges_may_be_stable": true, "transition_levels": [{"charges": "+1/0", "above_valence_band_eV": null, "below_conduction_band_eV": null}]}, "ground_state": {"method": "r²SCAN", "program": "our DFT code", "energy_above_hull_meV_per_atom": 10, "magnetic_order": "none"}, "notes_on_the_results": {"notes": ["VASP then ran HSE06 on two of the defect's structures and on the perfect cell, with the atoms held. Those are the states that were stable in r²SCAN or might become so, and the hybrid hasn't tested any other charge. The valence-band top is the perfect cell's highest level, moved by r²SCAN's step from its k-point to the true top, and the gap of 5.9 eV is HSE06's by our DFT code.", "As the Fermi level rises through the gap, the defect's charge goes from +1 to 0. (+1/0) isn't settled: at a charge of 0, the study in r²SCAN traps its electron, and the hybrid binds it less than that study does, and by under 0.6 eV if at all, on a structure from that study. It isn't known whether the defect can turn negative.", "Counting from the valence-band top, the study from r²SCAN's energies, in the same gap, has (+1/0) at 5.39 eV.", "At a charge of +1, it has 6 O at 1.84 to 2.03 Å, where Zn had 6 O at 2.01 to 2.31 Å.", "The study in r²SCAN traps an electron 0.54 eV from the conduction-band bottom, at a charge of 0. Methods can differ by half an eV or more on such a carrier, even on one structure.", "These further numbers aren't settled. A state at a charge of 0 isn't counted, since a carrier is bound less than in the study in r²SCAN. If it is counted, then by HSE06's own states, at +1 and 0, (+1/0) lies 0.16 eV inside the conduction band.", "No starting structure put a second electron into the first one's distortion, so a state with two may lie lower than any here, which would deepen its level or add one.", "HSE06 often makes so wide a gap too narrow, by a few tenths of an eV or, in the widest, by over 2 eV, so levels may lie further from one edge or both than is given, and one just inside the true gap may be missed.", "The remaining notes are on the crystal's structure and ground state.", "The crystal lies 10 meV per atom above another structure of this formula, one from the Materials Project in space group Pbcm."]}, "run_times": {"this_property": ["Our DFT code, r²SCAN single point (11 atoms, 80 k-points): 6 s on 4 vCPUs (Intel Xeon).", "Our DFT code, HSE06 single point with band energies (11 atoms, 48 k-points, bands at 1 k-point): 12 s on 16 vCPUs (Intel Xeon).", "Our DFT code, r²SCAN single point with band energies (11 atoms, 192 k-points, bands at 4 k-points): 8 s on 4 vCPUs (Intel Xeon).", "Our DFT code, r²SCAN DFPT Γ-point phonons, permittivity and Born charges with their ground state (11 atoms, 80 k-points): 1.7 min on 16 vCPUs (Intel Xeon).", "pydefect, finite-size charge corrections, 14 runs: 2 to 3 s each on 4 vCPUs (Intel Xeon), summing to 31 s.", "Its runs, timed or not, include those on the perfect crystal, and the semilocal search for the defect's structures."]}}